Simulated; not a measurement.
{"formula": "Pd7CuAg4", "space_group": "P-3m1", "property": "orbital make-up of the electronic states", "method": {"name": "r²SCAN, with Löwdin's projections of the states", "program": "our DFT code", "known_error": "In our tests on 61 crystals, our DFT code and VASP agreed within 0.05 eV on a centre and 1 point on a share nine times in ten, but another choice of orbitals often changes a share by 10 to 60% of itself, and typically moves a centre by 0.1 eV, or by 0.3 for an early metal's d and 0.7 for a metal's p."}, "notes": ["Our DFT code projects the states on free atoms' orbitals, made orthogonal by Löwdin's method, and our own script averages over energy, so counts and shares are approximate.", "A shell's centre is the mean energy of the middle 80% of its filled states, over all its element's atoms, and its marks are the means around their 10% and 90% points. Its count includes its share of the bonds, so a formally empty shell has one too.", "Energies are from the Fermi level, and states are counted down to −12 eV. A shell may have gaps between its marks, so its centre is a mean and needn't be a level. Weight in a distant band can pull a mark far out, and the centre too.", "Densities of states are of both spins, and are converged to about 5%, except beside narrow peaks and in dips. Those at the Fermi level are averaged over about 0.1 eV, so beside a steep edge they take in its tail.", "The rest of the states lies in shells that aren't named, such as most elements' outer s, or in no orbital, as between the atoms. Most metals' empty p shells aren't projected on, so their neighbours' counts and shares take in part of that weight."], "values": {"filled_shells": {"Pd 4d": {"electrons_per_atom": 9.4, "centre_eV": -2.23, "lower_mark_eV": -4.4, "upper_mark_eV": -0.5}, "Cu 3d": {"electrons_per_atom": 9.8, "centre_eV": -2.05, "lower_mark_eV": -3.6, "upper_mark_eV": -0.8}, "Ag 4d": {"electrons_per_atom": 9.9, "centre_eV": -4.38, "lower_mark_eV": -5.7, "upper_mark_eV": -2.4}}, "states_at_the_fermi_level_per_eV_per_atom": 0.72, "mean_states_per_eV_per_atom_in_ranges_from_the_fermi_level": {"−1.5 to 0 eV": 1.58, "−0.3 to 0 eV": 1.15, "0 to 0.3 eV": 0.44, "0 to 1.5 eV": 0.3}, "shares_at_the_fermi_level_percent": {"Pd 4d": 84, "Ag 4d": 3, "Cu 3d": 2, "the rest": 12}, "states_at_the_fermi_level_per_eV_per_atom_of_its_element": {"Pd 4d": 1.02, "Cu 3d": 0.13, "Ag 4d": 0.059}}, "structure": {"cell": {"a": 2.793, "c": 27.27}, "sites": [["Pd", "1a", 0, 0, 0], ["Pd", "2c", 0, 0, 0.254], ["Pd", "2d", "1/3", "2/3", 0.1707], ["Pd", "2d", "1/3", "2/3", 0.4252], ["Cu", "1b", 0, 0, 0.5], ["Ag", "2d", "1/3", "2/3", 0.6608], ["Ag", "2d", "1/3", "2/3", 0.9145]], "relaxed_in": "r²SCAN", "starting_structure": "a calculated one from the Alexandria database"}, "ground_state": {"method": "r²SCAN", "program": "our DFT code", "energy_above_hull_meV_per_atom": 18, "magnetic_order": "none"}, "notes_on_the_results": {"notes": ["Within 1.5 eV of the Fermi level the density of states, per eV and atom and averaged over about 0.1 eV, is highest (1.97) at −0.95 eV. Within 1.5 eV of the Fermi level it is lowest (0.26) at +0.65 eV."]}, "run_times": {"this_property": ["Our DFT code, r²SCAN single point with density of states (12 atoms, 675 k-points, 2,187-point k-mesh for the density of states): 53 s on 16 vCPUs (Intel Xeon)."]}}